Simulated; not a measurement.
{"formula": "Y2Se3", "space_group": "Fddd", "property": "relaxed structure and formation energy", "method": {"name": "r²SCAN+rVV10", "program": "dft", "known_error": "On compounds with a large volume per atom in our tests, it missed measured formation enthalpies by 0.06 eV per atom and volumes by 1.7% on average. Its competing phases and elements may have used one too. Put on one zero, their energies agreed within 0.13 meV per atom in nine of ten, but about one magnetic run in fifty ended in another state."}, "notes": ["A learned potential took the relaxation's first steps, and DFT finished it. No distortion of lower symmetry was looked for, except any that an order of spins or orbitals brings, so the crystal may be unstable against one.", "The hull is built from a list of measured and predicted phases of these elements, in the same method. Most of those were relaxed by a learned potential and then loosely by DFT, which in a few left the potential's cell as it was.", "In our tests the cohesive energies of 22 transition metals missed by 0.4 eV per atom on average, and a compound carries its elements' errors in proportion.", "A label such as Y1 counts that element's sites, in the structure's order.", "The formation energy is relative to hcp Y (ferromagnetic in r²SCAN+rVV10, unlike the real metal; the moments lower that metal by about 40 meV per Y atom) and trigonal Se.", "The gap in r²SCAN+rVV10 is typically 20 to 30% too narrow, by our tests."], "values": {"formation_energy_eV_per_atom": -2.192, "energy_above_hull_meV_per_atom": 0, "cohesive_energy_eV_per_atom": 5.55, "band_gap_eV": 1.64, "gap_is_direct": false, "least_direct_gap_eV": 1.68, "density_g_per_cm3": 4.82, "volume_Å3_per_atom": 28.58, "magnetic_order": "none", "dimensions_of_bonding": 3, "is_polar": false, "nearest_neighbours_Å": {"Y–Se": 2.84}, "neighbours": {"Y1": "6 Se (2 at 2.84 and 4 at 2.86 Å) [YSe₆ octahedron]", "Y2": "6 Se (2 at 2.84, 2 at 2.86 and 2 at 2.87 Å) [YSe₆ octahedron, angles 88 to 95°]", "Se1": "4 Y (2 at 2.86 and 2 at 2.87 Å)", "Se2": "4 Y (2 at 2.84 and 2 at 2.86 Å)"}, "lowest_mixture_of_other_formulas": [{"formula": "Y5Se7", "space_group": "C2/m", "share_of_atoms": 0.758, "formation_energy_eV_per_atom": -2.182, "structure_is_by_analogy": true}, {"formula": "Y8Se15", "space_group": "Amm2", "share_of_atoms": 0.242, "formation_energy_eV_per_atom": -1.936, "structure_is_by_analogy": true}], "energy_above_that_mixture_meV_per_atom": -69}, "measured": ["Measured: density 5.13 g/cm³."], "structure": {"origin_choice": 2, "cell": {"a": 8.176, "b": 11.46, "c": 24.404}, "sites": [["Y", "16g", 0.125, 0.125, 0.0409], ["Y", "16g", 0.125, 0.125, 0.3779], ["Se", "16e", 0.368, 0.125, 0.125], ["Se", "32h", 0.1178, 0.3729, 0.2063]], "relaxed_in": "r²SCAN+rVV10", "before_relaxation": {"source": "a calculated one from the Materials Project", "space_group": "Fddd", "origin_choice": 2, "cell": {"a": 8.226, "b": 11.53, "c": 24.529}, "sites": [["Y", "16g", 0.125, 0.125, 0.0408], ["Y", "16g", 0.125, 0.125, 0.3779], ["Se", "16e", 0.366, 0.125, 0.125], ["Se", "32h", 0.1166, 0.3714, 0.2058]]}}, "notes_on_the_results": {"notes": ["Through its 6 Se, Y1 shares edges with 8 Y, and corners with 2 Y (Y–Se–Y 176°). Through its 6 Se, Y2 shares edges with 7 Y, and corners with 4 Y (Y–Se–Y 176 to 178°).", "Another structure of this formula, one built by analogy with a form of Dy₂Se₃, in space group Pnma, lies 3 meV per atom above the crystal, which counts as a tie, and its volume is about 15% smaller.", "The relaxed crystal is itself among the listed phases, one from the Materials Project, and the Materials Project or the COD lists a sample in its space group.", "No moments survive from a start with parallel spins.", "The band gap is indirect, from Γ to the zone-boundary point k = (0, 1, 0). The least direct gap lies at Γ. Here k is in the reciprocal axes of the conventional cell."]}, "run_times": {"relaxation_and_ground_state": ["r²SCAN+rVV10 single point, 2 runs (20 atoms): 11 s (25 k-points, spin-polarised) and 16 s (96 k-points) on 16 vCPUs (AMD EPYC).", "r²SCAN+rVV10 relaxation (20 atoms, 25 k-points, 6 steps): 15 s on 16 vCPUs (AMD EPYC).", "r²SCAN+rVV10 single point with band energies, 2 runs (20 atoms, 25 k-points): 9 s (bands at 8 k-points) and 13 s (bands at 33 k-points) on 16 vCPUs (AMD EPYC).", "Together these used 17 vCPU-minutes."]}}